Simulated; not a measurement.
{"formula": "LaAsO", "space_group": "P2_1/m", "property": "surface energy and work function", "of": {"face": "(0 1 1)", "termination": "As, with O at 0.29 Å beneath it as cut"}, "method": {"name": "r²SCAN on a slab", "program": "dft", "known_error": "In our r²SCAN tests, work functions were 0.2 eV too low on average and up to 0.7 (37 faces of 16 crystals), and five elements' mean surface energies within 21% of measurement; compounds' are untested."}, "notes": ["The surface stress is rough: in our test on one face of a metal, it went from 0.8 to 1.9 N/m with the mesh and the thickness.", "The cut breaks 11.4 La–As (3.46 to 3.51 Å), 5.7 La–O (2.38 Å) and 2.8 As–As (2.48 Å) bonds per nm², for the two new faces together.", "The slab is bare and stoichiometric. A learned potential (PET-OMat) chose its cut and starting positions, from which r²SCAN relaxed it. A reconstruction may have been missed, and no other thickness was tried."], "caution": "Some of these results are doubtful; see the notes after them.", "structure": {"cell": {"a": 4.257, "b": 4.064, "c": 7.303, "beta": 100.55}, "sites": [["La", "2e", 0.2032, 0.25, 0.3354], ["As", "2e", 0.3696, 0.25, 0.9246], ["O", "2e", 0.7478, 0.25, 0.4931]], "relaxed_in": "r²SCAN", "starting_structure": "a calculated one from the Alexandria database", "slab": {"atoms": 48, "thickness_A": 14.1, "surface_cell": {"a": 8.36, "b": 8.51, "gamma": 80.8}}}, "values": {"surface_energy_J_per_m2": 0.51, "work_function_eV": null, "tensile_surface_stress_averaged_over_directions_N_per_m": 0.3, "outer_atoms_move_out_from_slab_middle_A": {"As": -0.18}}, "ground_state": {"method": "r²SCAN", "program": "dft", "energy_above_hull_meV_per_atom": 20, "magnetic_order": "none"}, "notes_on_the_results": {"notes": ["The crystal has next to no gap, but the slab has one of 0.54 eV, and its Fermi level is taken at the middle of that. So its levels are unreliable, and aren't given as values.", "By its gap, even the slab's middle seems to have lost the crystal's carriers. So the surface energy and stress may depend on the slab's thickness, and needn't be a thick crystal's.", "Relaxing forms new As–As bonds of 2.65 Å in place of severed ones, and doubles the face's cell.", "It moves As atoms by up to 1.4 Å, so the values are of a face that has rearranged, and may no longer end as it was cut.", "The remaining notes are on the crystal's structure and ground state.", "Started from a learned potential's guess instead, DFT relaxes the crystal into another form, with space group Cmcm and 20.19 Å³ per atom, which is 20 meV per atom lower.", "Another structure of this formula, one from Alexandria in space group Cmcm, lies 20 meV per atom below the crystal.", "The ground state's bands, in r²SCAN, touch or overlap only slightly, and that functional can close a real gap."]}, "run_times": {"this_property": ["The learned potential PET-OMat, first guess at the structure, which DFT may not use (6 atoms): 8 s on 4 vCPUs (AMD EPYC).", "The learned potential PET-OMat, screening and relaxations of candidate slabs, 3 runs (at most 112 atoms): from 44 s (1 face) to 3.3 min (12 faces) on 16 vCPUs (AMD EPYC), summing to 4.8 min.", "r²SCAN relaxation in a fixed cell, 3 runs (cell with vacuum): from 42 s (24 atoms, 45 k-points, 6 steps) to 2.7 min (48 atoms, 25 k-points, 9 steps) on 16 vCPUs (Intel Xeon), summing to 4.6 min.", "r²SCAN single point, 6 runs: from 26 s (6 atoms, 1,792 k-points) to 3.3 min (48 atoms, 49 k-points, cell with vacuum) on 16 vCPUs (Intel Xeon), summing to 7.1 min.", "r²SCAN single point with band energies (48 atoms, 49 k-points, bands at 20 k-points, cell with vacuum): 2.1 min on 16 vCPUs (Intel Xeon).", "Together these used 5.0 vCPU-hours.", "These runs were for 3 cuts of its faces together."]}}